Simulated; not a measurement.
{"formula": "Ta2PdSe7", "space_group": "C2/m", "property": "band gap", "method": {"name": "HSE06, without phonons or spin–orbit coupling, but for the values that name the coupling", "program": "dft", "known_error": "In our tests HSE06 closed several narrow gaps, of up to 0.3 eV, and an optical one of 0.75 eV. A zero can also be false where the real crystal has a lower symmetry."}, "notes": ["The calculation keeps the crystal's symmetry, so it could miss a gap that needs orbitals or charges to order, or atoms to pair."], "values": {"band_gap_eV": 0.0, "band_gap_with_spin_orbit_eV": 0.0}, "structure": {"cell": {"a": 14.107, "b": 3.54, "c": 18.972, "beta": 109.07}, "sites": [["Pd", "4i", 0.1888, 0, 0.2118], ["Ta", "4i", 0.2702, 0, 0.9087], ["Ta", "4i", 0.3476, 0, 0.6003], ["Se", "4i", 0.0248, 0, 0.419], ["Se", "4i", 0.0677, 0, 0.2965], ["Se", "4i", 0.1412, 0, 0.9895], ["Se", "4i", 0.2349, 0, 0.6938], ["Se", "4i", 0.2991, 0, 0.4481], ["Se", "4i", 0.3481, 0, 0.1694], ["Se", "4i", 0.422, 0, 0.8705]], "relaxed_in": "r²SCAN+rVV10", "starting_structure": "a guess, made by putting other elements into another crystal's structure, and relaxing or resizing it with learned potentials"}, "ground_state": {"method": "r²SCAN+rVV10", "program": "dft", "energy_above_hull_meV_per_atom": 9, "band_gap_eV": 0.0, "band_gap_with_spin_orbit_eV": 0.0, "magnetic_order": "none"}, "notes_on_the_results": {"notes": ["The valence and conduction bands overlap, by at least 0.03 eV.", "When HSE06 is made self-consistent with spin–orbit coupling, any gap is still under 0.05 eV."]}, "run_times": {"this_property": ["HSE06 single point with band energies (20 atoms, 48 k-points, bands at 4 k-points): 2.0 min on 32 vCPUs (Intel Xeon).", "HSE06 single point (20 atoms, 48 k-points): 88 s on 32 vCPUs (Intel Xeon).", "HSE06+SOC single point with band energies (20 atoms, 48 k-points, bands at 2 k-points): 81 min on 8 vCPUs (Intel Xeon).", "Together these used 13 vCPU-hours."]}}